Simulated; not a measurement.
{"formula": "OsCd2H6", "space_group": "Fm-3m", "property": "band gap", "method": {"name": "HSE06, without phonons or spin–orbit coupling, but for the values that name the coupling", "program": "dft", "known_error": "In our tests on 13 compounds of Ru, Rh or Os without moments, to which it gave under 2.3 eV, HSE06's gap was always wider than the measured one, by 0.35 eV on average."}, "notes": ["If this gap lies between the filled and the empty d levels of Os, excitations within that shell can absorb light far below it.", "HSE06's band edges were sought on its k-mesh, at points where the ground state's bands lie at or near their edges, and where its own levels pointed to a narrower gap. So a place that symmetry doesn't fix is usually taken from those bands, and is only rough.", "The change that spin–orbit coupling makes to the gap is from HSE06 made self-consistent with it.", "Coordinates of k are in the reciprocal axes of the conventional cell."], "values": {"band_gap_eV": 3.66, "gap_type": "indirect", "valence_top_at": "near k = (0.64, 0, 0)", "conduction_bottom_at": "L", "least_direct_gap_eV": 4.08, "least_direct_gap_at": "near k = (0.48, 0.41, 0.41)", "band_gap_with_spin_orbit_eV": 3.43, "least_direct_gap_with_spin_orbit_eV": 3.95}, "structure": {"cell": {"a": 6.925}, "sites": [["Os", "4a", 0, 0, 0], ["Cd", "8c", 0.25, 0.25, 0.25], ["H", "24e", 0.2441, 0, 0]], "relaxed_in": "r²SCAN", "starting_structure": "a calculated one from the Open Quantum Materials Database"}, "ground_state": {"method": "r²SCAN", "program": "dft", "energy_above_hull_meV_per_atom": 0, "band_gap_eV": 2.95, "band_gap_with_spin_orbit_eV": 2.76, "magnetic_order": "none"}, "run_times": {"this_property": ["HSE06 single point with band energies, 2 runs (9 atoms): 5 s (5×5×5 k-mesh, bands at 7 k-points) and 9 s (4×4×4 k-mesh, bands at 3 k-points) on 16 vCPUs.", "HSE06+SOC single point with band energies (9 atoms, 4×4×4 k-mesh, bands at 3 k-points): 49 s on 16 vCPUs (Intel Xeon).", "Together these used 17 vCPU-minutes."]}}